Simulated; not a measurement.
{"formula": "CuIn2AsTe2", "space_group": "I-4m2", "property": "core-level shift in X-ray photoemission", "of": {"line": "Cu 2p", "reference": "copper, in space group 225"}, "method": {"name": "r²SCAN without spin–orbit coupling, with a core electron taken out of one atom in a supercell of 54 atoms, and the valence electrons relaxed (ΔSCF). Our own script subtracts the reference crystal's result", "program": "VASP 6.6.1, with our DFT code and pydefect 0.10.1 for a charged supercell's images", "known_error": "In our tests on 31 lines of mostly covalent crystals with a gap and no oxygen or halogen, it missed the measured shifts by 0.3 eV on average, usually too high, and by about 0.9 in diamond, AlN and ZnS, while in ionic oxides most shifts were about 1 eV too high."}, "notes": ["The hole leaves the supercell charged. The screening part includes a correction of +0.13 eV for its periodic images, with the electrons' permittivity of 13.5 to 14.0 that our DFT code gives in r²SCAN.", "Counted from the valence band's top, as the known error's measurements of such crystals are too, a shift tells as much of that top as of the atom's charge. Counted from the Fermi level, as most spectra are, the line would lie higher by up to that top's real distance from the conduction band. The top is r²SCAN's, whose error differs between kinds of state, so a small shift between two crystals with unlike tops may be the functional's.", "If the valence band's top is mainly of the p states of Te, spin–orbit coupling would raise it, and the shift with it, by tenths of an eV.", "A positive shift is a higher binding energy than the reference's. The initial-state part is from the level's depth in the ground state, and the screening part is positive where the hole is screened less well than in the reference. Satellites, vibrations and surfaces are left out.", "The level's depth is from the crystal's own cell, and the screening part from two runs of the supercell with the same settings, with the hole and without. There the hole's atom is a species of its own, and the others may have softer PAW files.", "The reference was calculated at its measured structure.", "The remaining notes are on the crystal's structure and ground state.", "r²SCAN+rVV10 puts Cu's and Ag's filled d levels too high, so such a compound's gap is typically 0.6 to 1.1 eV too narrow, and can close.", "With spin–orbit coupling a gap in r²SCAN+rVV10 is usually too narrow, so it needn't be nearer the real one than the gap without."], "values": {"binding_energy_from_the_valence_band_top_eV": 932.55, "binding_energy_shift_eV": -0.15, "initial_state_part_eV": -1.06, "screening_part_eV": 0.91, "counted_from": "the valence band's top", "reference_counted_from": "the Fermi level"}, "structure": {"cell": {"a": 4.356, "c": 18.507}, "sites": [["Cu", "2a", 0, 0, 0], ["In", "4e", 0, 0, 0.3309], ["As", "2c", 0, 0.5, 0.25], ["Te", "4f", 0, 0.5, 0.5735]], "relaxed_in": "r²SCAN+rVV10", "starting_structure": "a calculated one, made by putting other elements into a structure from the Materials Project or the Crystallography Open Database and relaxing it with the learned potential PET-OMat"}, "ground_state": {"method": "r²SCAN+rVV10", "program": "our DFT code", "energy_above_hull_meV_per_atom": 2, "magnetic_order": "none"}, "run_times": {"this_property": ["Our DFT code, r²SCAN DFPT permittivity and Born charges with their ground state (6 atoms, 243 k-points, 6,561-point k-mesh for the density and further k-points of its own for the field's response): 40 s on 16 vCPUs (AMD EPYC).", "pydefect, image-charge correction: 2 s on 4 vCPUs (AMD EPYC).", "Its runs, timed or not, include those on its reference."]}}